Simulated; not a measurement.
{"formula": "Ni4SiB", "space_group": "Pnma", "property": "relaxed structure and formation energy", "method": {"name": "r²SCAN", "program": "dft", "known_error": "On alloys and other crystals with few anions or none in our tests, it missed measured formation enthalpies by 0.05 eV per atom and volumes by 1.5% on average. Its competing phases and elements may have used any of our builds. Put on one zero, their energies agreed within 0.13 meV per atom in nine of ten, but about one magnetic run in fifty ended in another state."}, "notes": ["A learned potential took the relaxation's first steps, and DFT finished it. No distortion of lower symmetry was looked for, except any that an order of spins or orbitals brings, so the crystal may be unstable against one.", "The hull is built from a list of measured and predicted phases of these elements, in the same method. Most of those were relaxed by a learned potential and then loosely by DFT, which in a few left the potential's cell as it was.", "In our tests the cohesive energies of 22 transition metals missed by 0.4 eV per atom on average, and a compound carries its elements' errors in proportion.", "The states at the Fermi level are averaged over about 0.1 eV.", "A label such as Ni1 counts that element's sites, in the structure's order.", "The formation energy is relative to ferromagnetic fcc Ni, diamond Si and α-rhombohedral B.", "Our list of phases has no other structure of this formula, so none was compared."], "values": {"formation_energy_eV_per_atom": -0.396, "energy_above_hull_meV_per_atom": 24, "cohesive_energy_eV_per_atom": 5.31, "band_gap_eV": 0.0, "states_at_fermi_level_per_eV_per_atom": 0.49, "unenhanced_sommerfeld_coefficient_mJ_per_K2_per_mol_of_atoms": 1.15, "density_g_per_cm3": 7.81, "volume_Å3_per_atom": 9.7, "magnetic_order": "none", "dimensions_of_bonding": 3, "is_polar": false, "nearest_neighbours_Å": {"Ni–B": 2.03, "Ni–Si": 2.24}, "neighbours": {"Ni1": "3 B (2 at 2.03 and 1 at 2.30 Å), 1 Si at 2.24 Å and 8 Ni at 2.35 to 2.63 Å", "Ni2": "3 B (2 at 2.08 and 1 at 2.36 Å, the nearest two 84° apart), 2 Si at 2.48 Å and 8 Ni at 2.51 to 2.69 Å", "Ni3": "2 B at 2.05 Å (86° apart), 2 Si at 2.27 and 2.45 Å and 8 Ni at 2.49 to 2.69 Å", "Ni4": "4 Si (2 at 2.32 and 2 at 2.35 Å), 1 B at 2.46 Å and 8 Ni at 2.46 to 2.79 Å", "Si": "9 Ni at 2.24 to 2.48 Å", "B": "9 Ni at 2.03 to 2.46 Å"}, "shortest_distances_of_other_pairs_Å": {"Si–Si": 2.79}, "lowest_mixture_of_other_formulas": [{"formula": "Ni6Si2B", "space_group": "P-62m", "share_of_atoms": 0.75, "formation_energy_eV_per_atom": -0.465, "structure_is_from": "the Materials Project"}, {"formula": "Ni2B", "space_group": "I4/mcm", "share_of_atoms": 0.25, "formation_energy_eV_per_atom": -0.288, "structure_is_from": "the Materials Project"}], "energy_above_that_mixture_meV_per_atom": 24}, "structure": {"cell": {"a": 5.986, "b": 2.788, "c": 13.946}, "sites": [["Ni", "4c", 0.0031, 0.25, 0.0678], ["Ni", "4c", 0.358, 0.25, 0.9563], ["Ni", "4c", 0.3742, 0.25, 0.1492], ["Ni", "4c", 0.4462, 0.25, 0.7118], ["Si", "4c", 0.2444, 0.25, 0.3162], ["B", "4c", 0.2512, 0.25, 0.5564]], "relaxed_in": "r²SCAN", "before_relaxation": {"source": "a calculated one from the Alexandria database", "space_group": "Pnma", "cell": {"a": 6.041, "b": 2.837, "c": 14.022}, "sites": [["Ni", "4c", 0.0037, 0.25, 0.0678], ["Ni", "4c", 0.357, 0.25, 0.9568], ["Ni", "4c", 0.3747, 0.25, 0.1486], ["Ni", "4c", 0.4462, 0.25, 0.712], ["Si", "4c", 0.2449, 0.25, 0.3159], ["B", "4c", 0.2525, 0.25, 0.5565]]}}, "notes_on_the_results": {"notes": ["The relaxed crystal is itself among the listed phases, one from Alexandria.", "No lower state came from starting with parallel spins."]}, "run_times": {"relaxation_and_ground_state": ["The learned potential PET-OMat, first guess at the structure, which DFT may not use (24 atoms): 13 s on 4 vCPUs (Intel Xeon).", "r²SCAN single point, 4 runs (24 atoms): from 16 s (140 k-points, light settings) to 47 s (140 k-points, spin-polarised, light settings) on 4 vCPUs (Intel Xeon), summing to 2.3 min.", "r²SCAN single point (24 atoms, 378 k-points): 30 s on 16 vCPUs (Intel Xeon).", "r²SCAN relaxation (24 atoms, 180 k-points, 7 steps): 4 s on one H100 GPU.", "r²SCAN relaxation (24 atoms, 378 k-points, 6 steps): 2.2 min on 4 vCPUs (Intel Xeon 6975P-C).", "r²SCAN single point with band energies (24 atoms, 200 k-points, bands at 199 k-points): 3 s on one H100 GPU.", "Together these used 27 vCPU-minutes and 7 s of an H100."]}}